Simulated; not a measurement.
{"formula": "Li2NiRh2O6", "space_group": "C2/m", "property": "band gap", "method": {"name": "HSE06, without phonons or spin–orbit coupling", "program": "dft", "known_error": "In our tests on 44 magnetic insulators of 3d metals, HSE06 missed the measured gap, mostly an edge of absorption, by 0.7 eV on average, and was usually too wide."}, "notes": ["The least direct gap is taken within one spin.", "HSE06's band edges were sought on its k-mesh, at points where the ground state's bands lie at or near their edges, and where its own levels pointed to a narrower gap. So a place that symmetry doesn't fix is usually taken from those bands, and is only rough.", "An atomic sphere holds only a third to three quarters of a 4d or 5d ion's spin.", "Coordinates of k are in the reciprocal axes of the conventional cell.", "The remaining notes are on the crystal's structure and ground state.", "r²SCAN+U can choose the wrong magnetic order, or give one to a crystal that really has none."], "caution": "Some of these results are doubtful; see the notes after them.", "values": {"band_gap_eV": 0.37, "gap_type": "indirect", "valence_top_at": "near k = (0.31, 0.48, 0.24)", "conduction_bottom_at": "zone-boundary point k = (0.5, 0.5, −0.5)", "least_direct_gap_eV": 0.4, "least_direct_gap_at": "near k = (0.4, 0.48, 0.15)", "sizes_of_the_largest_moments_within_atomic_spheres_μB": {"Ni": 1.17, "Rh": 0.37, "O": 0.16}}, "structure": {"cell": {"a": 5.179, "b": 8.845, "c": 5.07, "beta": 109.11}, "sites": [["Li", "4g", 0, 0.1666, 0], ["Ni", "2c", 0, 0, 0.5], ["Rh", "4h", 0, 0.339, 0.5], ["O", "4i", 0.2401, 0, 0.2763], ["O", "8j", 0.2321, 0.176, 0.7189]], "relaxed_in": "r²SCAN+U (U = 2.4 eV on Ni)", "starting_structure": "a calculated one from the Alexandria database"}, "ground_state": {"method": "r²SCAN+U", "program": "dft", "energy_above_hull_meV_per_atom": 60, "band_gap_eV": 0.0, "magnetic_order": "ferrimagnetic", "kind_of_order_is_decided_in_this_method": false}, "notes_on_the_results": {"notes": ["Both edges belong to the spin of the positive moments.", "HSE06 can hold up moments and open a false gap in a compound of a 4d or 5d metal that is really a metal, as many ruthenates and molybdates are.", "The remaining notes are on the crystal's structure and ground state.", "Against the structure on which the magnetic orders were first compared, the lowest one's relaxation shifts atoms by up to 0.09 Å.", "The crystal comes out as a metal with its U, which suits insulators: a U favours moments, and an order of charges or orbitals that would open a gap can be missed.", "The ground state leaves out spin–orbit coupling, which is strong on Rh, and can change or remove the moments, and with them the order and any gap."]}, "run_times": {"this_property": ["HSE06 single point with band energies, 6 runs (11 atoms, 135 k-points, spin-polarised): from 29 s to 91 s (both of those: bands at 16 k-points) on 16 vCPUs, summing to 5.5 min.", "PBEsol+U single point, 6 runs (11 atoms, 3×3×3 k-mesh, spin-polarised): 6 to 15 s each on 4 vCPUs (Intel Xeon), summing to 64 s.", "PBEsol+U search for the lowest filling of the orbitals (11 atoms, 3×3×3 k-mesh, spin-polarised, light settings): 22 s on 4 vCPUs (Intel Xeon).", "Together these used 93 vCPU-minutes."]}}